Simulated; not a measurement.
{"formula": "LiBiSnCl6", "space_group": "P-31c", "property": "refractive index and optical absorption", "method": {"name": "r²SCAN with spin–orbit coupling, by independent particles, with the shift that would give HSE06's gap without the coupling, and without excitons, local fields or phonons", "program": "dft", "known_error": "In our tests it missed 15 measured gaps of compounds of Tl, Pb or Bi by 0.4 eV on average, mostly too low, and eight refractive indices were 4% too high."}, "notes": ["Each transition is smeared by 0.1 eV, which limits how well an onset is placed.", "The remaining notes are on the crystal's structure and ground state.", "Without spin–orbit coupling, the gap in r²SCAN+rVV10 of a compound of Pb, Bi or Po can be far wider than the real one, as it is in PbTe and Bi₂Te₃.", "With spin–orbit coupling a gap in r²SCAN+rVV10 is usually too narrow, so it needn't be nearer the real one than the gap without."], "caution": "Some of these results are doubtful; see the notes after them.", "structure": {"cell": {"a": 6.694, "c": 12.317}, "sites": [["Li", "2c", "1/3", "2/3", 0.25], ["Bi", "2d", "2/3", "1/3", 0.25], ["Sn", "2b", 0, 0, 0], ["Cl", "12i", 0.0176, 0.3603, 0.1284]], "relaxed_in": "r²SCAN+rVV10", "starting_structure": "a calculated one from the Alexandria database"}, "values": {"refractive_index_at_long_wavelengths": 2.16, "electronic_permittivity": 4.65, "refractive_index_at_589_nm": 2.33, "birefringence_at_long_wavelengths": 0.013, "birefringence_at_589_nm": 0.0, "abbe_number": null, "onset_of_direct_absorption_at_1_per_μm_eV": 2.39, "onset_above_band_gap_eV": 0.08, "onset_of_direct_absorption_at_10_per_μm_eV": 2.9, "direct_absorption_at_589_nm_per_μm": 0, "efficiency_of_an_ideal_solar_cell_0.5_μm_thick_by_direct_absorption_percent": 14.0}, "ground_state": {"method": "r²SCAN+rVV10", "program": "dft", "energy_above_hull_meV_per_atom": 27, "magnetic_order": "none"}, "notes_on_the_results": {"notes": ["Every transition is moved up by 0.44 eV, which without the coupling would make the least direct gap 3.34 eV, as in HSE06. The coupling narrows r²SCAN's least direct gap by 1.04 eV, to 1.87 eV, which the shift makes 2.30 eV. It narrows r²SCAN's band gap by 1.04 eV, and the same change turns the 3.34 eV in HSE06 into 2.30 eV.", "The polarisations' onsets lie close together: their spread, from where one reaches 1 per μm to where all do, is 0.04 eV.", "Up to 9 eV, the mean ε₂, smoothed by 0.1 eV, has peaks of 2.8 at 3.1 eV, 6.0 at 5.1 eV and 5.5 at 6.5 eV.", "The index rises by 0.1955 from 656 to 486 nm, for an Abbe number of 6.8, which doesn't count, since the crystal absorbs at or near those wavelengths.", "Sunlight (AM1.5G) offers 8.9 mA/cm² above the band gap of 2.30 eV, of which a film 500 nm thick on a mirror, with no reflection at its front, absorbs 7.6. With only the radiative loss of a perfect absorber with that gap, a film's efficiency would be 14.0%.", "Without the coupling, by the same functional and shift, absorption would reach 1 per μm at 3.36 eV, which is 0.02 eV above its band gap of 3.34 eV; the index at 589 nm would be 2.21; the Abbe number would be 13.0; a film's efficiency would be 1.9%."]}, "run_times": {"this_property": ["r²SCAN single point, 2 runs (18 atoms): 12 s (32 k-points) and 21 s (108 k-points) on 4 vCPUs (Intel Xeon).", "r²SCAN single point with band energies, 2 runs (18 atoms, 32 k-points): 6 s (bands at 29 k-points) and 9 s (bands at 24 k-points) on 16 vCPUs.", "r²SCAN single point with band energies (18 atoms, 32 k-points, bands at 12 k-points): 28 s on 4 vCPUs (Intel Xeon).", "HSE06 single point with band energies (18 atoms, 32 k-points, bands at 3 k-points): 55 s on 16 vCPUs (Intel Xeon).", "r²SCAN+SOC single point with band energies (18 atoms, 32 k-points, with a search for the band edges over many further k-points): 15 s on 16 vCPUs (Intel Xeon).", "r²SCAN+SOC single point with independent-particle optics (18 atoms, 75 k-points, 2,025-point k-mesh for the optics, 320 bands): 17 min on 16 vCPUs (Intel Xeon).", "r²SCAN single point with independent-particle optics (18 atoms, 75 k-points, 2,025-point k-mesh for the optics, 160 bands): 75 s on 16 vCPUs (Intel Xeon).", "r²SCAN single point with independent-particle optics (18 atoms, 48 k-points, 160 bands, k·p interpolation between the k-points): 51 s on 4 vCPUs (Intel Xeon).", "Together these used 5.4 vCPU-hours."]}}